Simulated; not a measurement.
{"title": "CF₄ breaking its C–F bond, on bare Re(0001)", "sort": "an etchant's dissociation", "process": "chemical etching, by neutral molecules or atoms in a vacuum, with no ions, light or solvent", "equation": "the surface + CF₄(g) → CF₃ (on 2 Re) + F (on 3 Re)", "notation": "A star marks an atom that is bound to the rest of the solid, a dot a dangling bond, and (g) one molecule or atom in the gas.", "surface": "bare Re(0001).", "molecules": ["CF₄, carbon tetrafluoride"], "series": [{"series": "A molecule breaks one of its bonds on a bare surface (the surface: bare Re(0001))", "what_changes": "the etchant", "here": "CF₄"}, {"series": "A molecule breaks one of its bonds on a bare surface (the etchant: CF₄)", "what_changes": "the surface and its site", "here": "bare Re(0001)"}], "method": {"slab": "The slab was cut from the bulk crystal, with 4 atomic layers. The lowest 2 are held at the bulk's places. For this record DFT relaxed all but the 32 held atoms of the slab's 64 (Re₆₄), in a periodic cell of 11.01 by 11.01 Å at 120° (1.05 nm²) that is 25 Å high.", "dft": "Plane-wave PAW DFT, with a cutoff of 570 eV (around which the plane waves fade out), a 3×3 mesh of k-points centred on Γ, Gaussian smearing of 0.2 eV and a dipole correction. Each gas is one molecule in a box, at the same cutoff. Structures were converged on r²SCAN+rVV10's own forces, to 0.03 eV/Å unless a doubt says otherwise, by our optimiser, in which a learned potential only chooses the next point. Each energy is then a single point with a search for lower electronic states, magnetic ones included. The values in rev-vdW-DF2 and RPBE are such single points on r²SCAN+rVV10's structures, and not those methods' own minima or saddles. RPBE has no dispersion term, so can put a state that dispersion binds, as it does a large adsorbed molecule, far too high.", "search": "Paths were searched with the potential PET-MAD (PET-MAD-S 1.6, learned from r²SCAN without spin), with D3(BJ) added. From 2 choices of reacting atoms it relaxed 110 poses with the bonds half made, tried to climb from 18 of them to saddles, and drove the bonds from 10 other starts, and found 21 paths, repeats included. The choices were of these sorts: with only F drawn to Re; with F drawn to Re and C to Re. 5 of the lowest paths were then tried in DFT. The record gives one that runs downhill from the gas if there is one, and otherwise the lowest, preferring those without side reactions. Each saddle has a negative curvature in DFT, and was followed down on both sides. A lower path, or another reaction altogether, may exist. Any barrier between the gas and the path's start wasn't searched for in DFT. Beside those counts, a second search from 39 new starts, with another learned potential, offered DFT no further path. The lowest product was sought from poses of the whole gas, and then by 408 relaxations in another learned potential, with the fragments set down at random sites or as in like cases' products. DFT relaxed 4 of the forms that those searches gave. The times that are listed leave out those searches' runs on the potentials.", "zero_point_terms": "They are harmonic, from the vibrations of 6 atoms at and around the reacting bonds, with all the others held.", "warnings": "The optimiser's points go through the program's interface for dynamics, which can warn of a trajectory's energy whenever the search jumps to an unrelated structure. A real change of electronic state at a given structure shows against its single point, and is then listed as a doubt."}, "known_errors": ["This sort of step hasn't been checked against measurements. Where 17 saddles from the same search were set against experiments, mostly for small molecules on silicon and metals, r²SCAN+rVV10's energy from the gas was off by 0.38 eV on average (70% of their mean size), and too low in 16. In a related check of 14 measured bonds of H, O, Cl and I atoms to metals, r²SCAN+rVV10 overbound by a mean 12% (28% in the four with a halogen), where RPBE erred by 5%.", "In a random 44 steps with a whole barrier, a harder search from another seed moved that by a mean 0.04 eV (3%), and lowered no highest saddle by over 0.05 eV, but in two it found only a barrier 0.3 or 0.5 eV (5 or 48%) higher. Of eight with a partial or stray path, it lowered one by 1.05 eV (75% of those barriers' mean). Of 11 with no barrier, it gave a saddle in one. ", "Energies are electronic ones, extrapolated to no smearing, with no zero-point, thermal or entropy terms and no spin–orbit coupling. They hold for this slab and coverage, and the slab's size wasn't varied for this case."], "reacting_bonds": {"mechanism_searched": "One C–F bond parts. The halves were drawn towards open atoms of the surface, but are free to end anywhere, or to part further.", "site_and_mechanism": "with only F drawn to Re", "bonds_to_break": ["F66–C65"], "pairs_that_the_search_drew_together": ["Re49–F66"]}, "outcome": "One saddle was found on the path. The lowest product found with no other bond of the gas parted is CF₃ (on 3 Re) + F (on 3 Re).", "values": [{"quantity": "barrier", "definition": "The energy of the saddle less that of the path's start.", "eV": null, "withheld_because": ["The single point of the saddle, whose energy is the one used, lies 0.61 eV below the run that made its structure, so the two are probably in different electronic states."]}, {"quantity": "saddle's energy from the gas", "definition": "The energy of the saddle less that of the reactants apart. It's negative where the saddle lies below the gas's level.", "eV": null, "withheld_because": ["The single point of the saddle, whose energy is the one used, lies 0.61 eV below the run that made its structure, so the two are probably in different electronic states."]}, {"quantity": "reverse barrier", "definition": "The energy of the saddle less that of the path's end.", "eV": null, "withheld_because": ["The single point of the saddle, whose energy is the one used, lies 0.61 eV below the run that made its structure, so the two are probably in different electronic states."]}, {"quantity": "largest rise", "definition": "Each method's own largest rise from one state to a later one, between the reactants and the products, among the states that it calculated. In r²SCAN+rVV10 it's from the path's start to the saddle.", "eV": null, "withheld_because": ["The single point of the saddle, whose energy is the one used, lies 0.61 eV below the run that made its structure, so the two are probably in different electronic states."]}, {"quantity": "adsorption energy", "definition": "The energy of the path's start less that of the reactants apart. It's negative where the gas binds, before it reacts. Only places near the reacting sites were searched.", "eV": {"r²SCAN+rVV10": -0.26, "rev-vdW-DF2": -0.14, "RPBE": 0.19}, "agreement": "The slab's 2 methods with dispersion agree on the sign, and span 0.12 eV, or 46% of r²SCAN+rVV10's value. RPBE, without dispersion, has the opposite sign to r²SCAN+rVV10.", "zero_point_term_to_add_eV": {"r²SCAN+rVV10": 0.01}}, {"quantity": "reaction energy", "definition": "The energy of the path's end less that of the reactants apart. It's negative where the step releases energy. The product is the minimum in which this path ends, and may not be the lowest.", "eV": {"r²SCAN+rVV10": -1.02, "rev-vdW-DF2": -0.65, "RPBE": 0.33}, "agreement": "The slab's 2 methods with dispersion agree on the sign, and span 0.37 eV, or 36% of r²SCAN+rVV10's value. RPBE, without dispersion, has the opposite sign to r²SCAN+rVV10.", "zero_point_term_to_add_eV": {"r²SCAN+rVV10": -0.07}}, {"quantity": "reaction energy to the lowest product found", "definition": "The energy of the same bond's splitting, to the lowest product of a separate search over sites and conformers, which a learned potential proposed and DFT relaxed. No path to that product was calculated. This case's series take this value. In it C65 is bonded to F68, F67, F69 and Re51; F66 is bonded to Re49, Re53 and Re54.", "eV": {"r²SCAN+rVV10": -1.2, "rev-vdW-DF2": -0.84, "RPBE": 0.12}, "agreement": "The slab's 2 methods with dispersion agree on the sign, and span 0.36 eV, or 30% of r²SCAN+rVV10's value. RPBE, without dispersion, has the opposite sign to r²SCAN+rVV10."}], "notes": ["No rate is given, since the barrier or the vibrations that were calculated don't support one."], "states": {"about": "All of these are r²SCAN+rVV10's, unless a key names another method. An atom's number is its place in the cell, and a bonded neighbour is any atom within about 1.3 times the sum of the covalent radii, which at a saddle can be a mere contact. Energies count from the surface before the step, with any arriving gas far away. An imaginary wavenumber is from DFT's curvature along a direction that the optimiser's model gave, so its size is a lower limit. Atoms' moments are Hirshfeld's. Where a molecule has no bound empty level, its LUMO is a state of its box. A d band's centre is taken from 10 eV below the Fermi level to 5 eV above. The dipole is the whole cell's, and is positive where its positive end is on top.", "in_order": [{"state": "the surface before the step", "is": "a minimum", "bonded_neighbours_Å": {"Re49": "9 Re at 2.62 to 2.75"}, "bader_charges_e": {"Re49": -0.08}, "work_function_eV": 5.12, "d_band_centres_from_the_fermi_level_eV": {"Re49": -0.62}, "dipole_e_Å": 0.11}, {"state": "the arriving gas", "is": "a molecule of CF₄", "lengths_Å": {"F66–C65": 1.32}, "bonded_neighbours_Å": {"C65": "F67 1.32, F66 1.32, F69 1.32, F68 1.32", "F66": "C65 1.32"}, "bader_charges_e": {"C65": 2.66, "F66": -0.66}, "homo_lumo_gap_eV": {"r²SCAN+rVV10": 10.81}}, {"state": "the path's start", "is": "a minimum", "energy_eV": -0.26, "lengths_Å": {"F66–C65": 1.33, "Re49–F66": 3.25}, "bonded_neighbours_Å": {"Re49": "9 Re at 2.62 to 2.76", "C65": "F67 1.32, F69 1.33, F68 1.33, F66 1.33", "F66": "C65 1.33"}, "bader_charges_e": {"Re49": -0.05, "C65": 2.65, "F66": -0.68, "sum over the atoms from the gas": -0.05}, "work_function_eV": 4.93, "dipole_e_Å": 0.22}, {"state": "the saddle", "is": "a saddle", "lengths_Å": {"F66–C65": 2.36, "Re49–F66": 2.25}, "imaginary_wavenumber_per_cm": 42, "bonded_neighbours_Å": {"Re49": "F66 2.25, 9 Re at 2.62 to 2.84", "C65": "F67 1.32, F69 1.32, F68 1.32", "F66": "Re49 2.25, Re53 2.26, Re54 2.27"}, "bader_charges_e": {"Re49": 0.1, "C65": 2.03, "F66": -0.71, "sum over the atoms from the gas": -0.7}, "moments_muB": {"cell": 0.93, "Re49": 0.0, "C65": 0.59, "F66": 0.04}, "work_function_eV": 5.22, "dipole_e_Å": 0.05, "other_bonds_since_the_reactants": "Re53–F66 and Re54–F66 formed"}, {"state": "the path's end", "is": "a minimum", "energy_eV": -1.02, "lengths_Å": {"F66–C65": 2.65, "Re49–F66": 2.23}, "bonded_neighbours_Å": {"Re49": "C65 2.18, F66 2.23, 9 Re at 2.71 to 2.90", "C65": "F69 1.34, F67 1.40, F68 1.42, Re49 2.18", "F66": "Re53 2.18, Re54 2.21, Re49 2.23"}, "bader_charges_e": {"Re49": 0.27, "C65": 1.43, "F66": -0.69, "sum over the atoms from the gas": -1.26}, "work_function_eV": 5.26, "dipole_e_Å": 0.03, "other_bonds_since_the_reactants": "Re49–C65, Re53–F66, Re54–F66 and Re61–F68 formed"}]}, "structures": {"about": "Positions in Å of the reacting groups and the atoms that hold them, with the vacuum along +z. The minima and saddles are r²SCAN+rVV10's. The slab is periodic in its plane, so two bonded atoms may be printed a cell apart.", "the path's start": "Re49 1.38 0.80 12.61; Re53 4.13 0.79 12.61; Re54 2.75 3.18 12.61; Re61 -1.38 0.80 12.61; C65 0.09 0.08 16.35; F66 1.13 0.74 15.85; F67 0.14 0.13 17.67; F68 -1.03 0.64 15.93; F69 0.14 -1.18 15.95", "the saddle": "Re49 1.33 0.77 12.63; Re53 4.17 0.77 12.63; Re54 2.75 3.23 12.63; Re61 -1.37 0.79 12.60; C65 2.28 1.00 16.43; F66 2.74 1.57 14.19; F67 2.63 1.87 17.36; F68 0.98 0.78 16.45; F69 2.95 -0.13 16.55", "the path's end": "Re49 1.30 0.74 12.83; Re53 4.17 0.78 12.61; Re54 2.76 3.25 12.62; Re61 -1.40 0.78 12.59; C65 0.37 1.04 14.78; F66 2.88 1.64 14.13; F67 0.36 2.39 15.13; F68 -1.00 0.70 14.93; F69 0.97 0.43 15.80"}, "run_times": ["search for the step's paths with the learned potential PET-MAD and D3(BJ) (69 atoms): 2,835 s on 16 vCPUs (AMD EPYC).", "starts for a second search with the learned potential PET-MAD and D3(BJ) (69 atoms): 364 s on 8 vCPUs (AMD EPYC).", "searches for saddles and their ends with a learned potential, and not DFT (69 atoms): 114 s on one shared H100.", "r²SCAN+rVV10 relaxation, with the learned potential PET-MAD choosing the steps, 8 runs (64 to 69 atoms): 285 to 1,027 s each on 16 vCPUs (AMD EPYC, AMD EPYC 9755, Intel Xeon, Intel Xeon 6975P-C).", "r²SCAN+rVV10 single point, with a search for lower electronic states, 11 runs (64 to 69 atoms): 647 to 1,400 s each on 16 vCPUs (AMD EPYC, AMD EPYC 9755, Intel Xeon, Intel Xeon 6975P-C).", "r²SCAN+rVV10 relaxation of a molecule in the DFT code, with the learned potential PET-MAD choosing the steps (5 atoms): 15 s on 8 vCPUs (AMD EPYC).", "r²SCAN+rVV10 single point of a molecule in the DFT code, with a search for lower electronic states (5 atoms): 16 s on 8 vCPUs (AMD EPYC).", "r²SCAN+rVV10 search for saddles and their ends in the DFT code, with the learned potential PET-MAD choosing the steps (69 atoms): 9,110 s on 16 vCPUs (Intel Xeon).", "r²SCAN+rVV10 search for saddles and their ends in the DFT code, with the learned potential PET-MAD choosing the steps (69 atoms): 54,067 s on 32 vCPUs (Intel Xeon).", "rev-vdW-DF2 single point, with a search for lower electronic states, 2 runs (64 to 69 atoms): 436 to 658 s each on 16 vCPUs (AMD EPYC, AMD EPYC 9755).", "RPBE single point, with a search for lower electronic states, 2 runs (64 to 69 atoms): 336 to 436 s each on 16 vCPUs (AMD EPYC, Intel Xeon 6975P-C).", "rev-vdW-DF2 single point of a molecule in the DFT code, with a search for lower electronic states (5 atoms): 10 s on 8 vCPUs (AMD EPYC).", "RPBE single point of a molecule in the DFT code, with a search for lower electronic states (5 atoms): 5 s on 8 vCPUs (AMD EPYC).", "rev-vdW-DF2 single points on 3 structures in the DFT code, with a search for lower electronic states (69 atoms): 876 s on 32 vCPUs (AMD EPYC 9755).", "RPBE single points on 3 structures in the DFT code, with a search for lower electronic states (69 atoms): 918 s on 32 vCPUs (AMD EPYC 9755).", "r²SCAN+rVV10 force constants by finite differences in the DFT code, 4 runs (64 to 69 atoms): 219 to 2,681 s each on 16 vCPUs (AMD EPYC, AMD EPYC 9755, Intel Xeon 6975P-C).", "r²SCAN+rVV10 force constants by finite differences in the DFT code (5 atoms): 65 s on 8 vCPUs (AMD EPYC)."]}